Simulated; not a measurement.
{"formula": "BaY2PdO5", "space_group": "P4/mbm", "property": "infrared spectrum", "method": {"name": "r²SCAN, from the harmonic vibrations at Γ and the Born charges", "program": "dft", "known_error": "In our tests of r²SCAN on 200 measured infrared and Raman lines of 41 crystals, half of the frequencies were within 1.6% and nine in ten within 7%, soft ones worst, but no intensity was compared with a measurement."}, "notes": ["By symmetry, the optical modes are 3A1g + 2B1g + 3B2g + 4Eg, seen in Raman spectra alone; 5A2u + 10Eu, seen in infrared spectra alone; and 3A1u + 2A2g + 4B1u + B2u, seen in neither.", "The lines are at their harmonic, transverse frequencies. Stability away from Γ wasn't calculated. Intensities are areas, averaged over directions and for a mole of the formula as it's written. A relative one has the largest as 100, and is null where symmetry forbids the line. Brackets give the direction of the field that is absorbed. Only the main shares of the kinetic energy are given. A line with no motion named may still stretch bonds.", "The remaining notes are on the crystal's structure and ground state.", "In our tests on compounds of Rh, Ir, Pd, Pt or Au with oxygen or a halogen, the gap in r²SCAN was typically 30 to 50% narrower than HSE06's, which may itself be too wide."], "caution": "Some of these results are doubtful; see the notes after them.", "structure": {"cell": {"a": 6.525, "c": 5.86}, "sites": [["Ba", "2a", 0, 0, 0], ["Y", "4h", 0.1736, 0.6736, 0.5], ["Pd", "2d", 0, 0.5, 0], ["O", "2b", 0, 0, 0.5], ["O", "8k", 0.3593, 0.8593, 0.2587]], "relaxed_in": "r²SCAN", "starting_structure": "a measured one from the Crystallography Open Database"}, "values": {"infrared_active_lines": 15, "strongest_line_cm-1": 597, "its_intensity_km_per_mol": 1430, "total_intensity_km_per_mol": 7274, "highest_polar_longitudinal_frequency_cm-1": 710, "lines": [{"frequency_cm-1": 88, "symmetry": "A1u", "relative_intensity": null, "raman_active": false, "kinetic_energy": "Ba 100%"}, {"frequency_cm-1": 93, "symmetry": "B1g", "relative_intensity": null, "raman_active": true, "kinetic_energy": "Y 100%"}, {"frequency_cm-1": 94, "symmetry": "Eu (⊥ c)", "relative_intensity": 2, "raman_active": false, "kinetic_energy": "Ba 81%, Pd 15%"}, {"frequency_cm-1": 94, "symmetry": "A2u (∥ c)", "relative_intensity": 16, "raman_active": false, "kinetic_energy": "Ba 68%, Pd 17%"}, {"frequency_cm-1": 109, "symmetry": "Eu (⊥ c)", "relative_intensity": 2, "raman_active": false, "kinetic_energy": "Ba 68%, Y 27%"}, {"frequency_cm-1": 129, "symmetry": "Eg", "relative_intensity": null, "raman_active": true, "kinetic_energy": "O 68%, Y 32%"}, {"frequency_cm-1": 137, "symmetry": "A1u", "relative_intensity": null, "raman_active": false, "kinetic_energy": "O 100%"}, {"frequency_cm-1": 139, "symmetry": "Eu (⊥ c)", "relative_intensity": 42, "raman_active": false, "kinetic_energy": "Pd 55%, Ba 19%"}, {"frequency_cm-1": 146, "symmetry": "B1u", "relative_intensity": null, "raman_active": false, "kinetic_energy": "Y 83%"}, {"frequency_cm-1": 167, "symmetry": "Eu (⊥ c)", "relative_intensity": 41, "raman_active": false, "kinetic_energy": "Y 46%, Pd 38%"}, {"frequency_cm-1": 171, "symmetry": "B1u", "relative_intensity": null, "raman_active": false, "kinetic_energy": "Pd 60%, O 23%, Y 17%"}, {"frequency_cm-1": 175, "symmetry": "Eg", "relative_intensity": null, "raman_active": true, "kinetic_energy": "Y 66%, O 34%"}, {"frequency_cm-1": 193, "symmetry": "A2g", "relative_intensity": null, "raman_active": false, "kinetic_energy": "Y 69%, O 31%"}, {"frequency_cm-1": 201, "symmetry": "A1g", "relative_intensity": null, "raman_active": true, "kinetic_energy": "Y 99%"}, {"frequency_cm-1": 211, "symmetry": "Eu (⊥ c)", "relative_intensity": 4, "raman_active": false, "kinetic_energy": "O 38%, Y 36%, Pd 24%"}, {"frequency_cm-1": 226, "symmetry": "A2u (∥ c)", "relative_intensity": 6, "raman_active": false, "kinetic_energy": "O 41%, Y 31%, Pd 26%"}, {"frequency_cm-1": 232, "symmetry": "Eu (⊥ c)", "relative_intensity": 95, "raman_active": false, "kinetic_energy": "O 51%, Y 33%"}, {"frequency_cm-1": 233, "symmetry": "B1g", "relative_intensity": null, "raman_active": true, "kinetic_energy": "O 100%"}, {"frequency_cm-1": 243, "symmetry": "B2u", "relative_intensity": null, "raman_active": false, "kinetic_energy": "O 100%"}, {"frequency_cm-1": 261, "symmetry": "Eg", "relative_intensity": null, "raman_active": true, "kinetic_energy": "O 98%"}, {"frequency_cm-1": 296, "symmetry": "B2g", "relative_intensity": null, "raman_active": true, "kinetic_energy": "Y 93%"}, {"frequency_cm-1": 308, "symmetry": "A2u (∥ c)", "relative_intensity": 56, "raman_active": false, "kinetic_energy": "O 66%, Y 30%"}, {"frequency_cm-1": 319, "symmetry": "Eu (⊥ c)", "relative_intensity": 3, "raman_active": false, "kinetic_energy": "O 84%"}, {"frequency_cm-1": 328, "symmetry": "A2g", "relative_intensity": null, "raman_active": false, "kinetic_energy": "O 69%, Y 31%"}, {"frequency_cm-1": 346, "symmetry": "Eu (⊥ c)", "relative_intensity": 52, "raman_active": false, "kinetic_energy": "O 89%"}, {"frequency_cm-1": 367, "symmetry": "A2u (∥ c)", "relative_intensity": 30, "raman_active": false, "kinetic_energy": "O 76%, Pd 24%"}, {"frequency_cm-1": 370, "symmetry": "B1u", "relative_intensity": null, "raman_active": false, "kinetic_energy": "O 83%, Pd 17%"}, {"frequency_cm-1": 370, "symmetry": "A1u", "relative_intensity": null, "raman_active": false, "kinetic_energy": "O 100%"}, {"frequency_cm-1": 394, "symmetry": "A1g", "relative_intensity": null, "raman_active": true, "kinetic_energy": "O 100%"}, {"frequency_cm-1": 405, "symmetry": "B2g", "relative_intensity": null, "raman_active": true, "kinetic_energy": "O 95%"}, {"frequency_cm-1": 435, "symmetry": "Eu (⊥ c)", "relative_intensity": 0, "raman_active": false, "kinetic_energy": "O 98%"}, {"frequency_cm-1": 588, "symmetry": "B1u", "relative_intensity": null, "raman_active": false, "kinetic_energy": "O 87%", "motion": "stretches Pd–O"}, {"frequency_cm-1": 597, "symmetry": "A2u (∥ c)", "relative_intensity": 100, "raman_active": false, "kinetic_energy": "O 89%", "motion": "stretches Pd–O"}, {"frequency_cm-1": 613, "symmetry": "Eg", "relative_intensity": null, "raman_active": true, "kinetic_energy": "O 99%", "motion": "stretches Pd–O"}, {"frequency_cm-1": 665, "symmetry": "Eu (⊥ c)", "relative_intensity": 59, "raman_active": false, "kinetic_energy": "O 91%", "motion": "stretches Pd–O"}, {"frequency_cm-1": 700, "symmetry": "A1g", "relative_intensity": null, "raman_active": true, "kinetic_energy": "O 99%", "motion": "stretches Pd–O"}, {"frequency_cm-1": 712, "symmetry": "B2g", "relative_intensity": null, "raman_active": true, "kinetic_energy": "O 98%", "motion": "stretches Pd–O"}]}, "ground_state": {"method": "r²SCAN", "program": "dft", "energy_above_hull_meV_per_atom": 5, "magnetic_order": "none"}, "notes_on_the_results": {"notes": ["The second strongest line, at 232 cm⁻¹, is 95% as strong as the strongest, so a small error could make them change places.", "The Born charges, as means over directions and each element's atoms, are 2.84 for Ba, 4.12 for Y, 1.11 for Pd and −2.44 for O."]}, "run_times": {"this_property": ["r²SCAN DFPT Γ-point phonons, permittivity and Born charges with their ground state (18 atoms, 54 k-points, 54-point k-mesh for the density and further k-points of its own for the field's response): 33 s on 16 vCPUs (AMD EPYC)."]}}